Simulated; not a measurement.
{"formula": "In10IrS10", "space_group": "Pbam", "property": "band gap", "method": {"name": "HSE06, without phonons or spin–orbit coupling", "program": "dft", "known_error": "In our tests HSE06 left no gap in two magnets that are measured to have one of about 1 eV or more."}, "notes": ["The calculation keeps the crystal's symmetry, so it could miss a gap that needs orbitals or charges to order, or atoms to pair.", "The remaining notes are on the crystal's structure and ground state.", "r²SCAN+rVV10 can give a metal moments that are too large, or that the real one lacks, and can choose the wrong order."], "values": {"band_gap_eV": 0.0}, "structure": {"cell": {"a": 11.383, "b": 11.875, "c": 7.591}, "sites": [["In", "4e", 0, 0, 0.2219], ["In", "4g", 0.1464, 0.3353, 0], ["In", "4h", 0.1359, 0.2777, 0.5], ["In", "8i", 0.1262, 0.5836, 0.2501], ["Ir", "2c", 0, 0.5, 0], ["S", "4g", 0.1171, 0.8824, 0], ["S", "4h", 0.0808, 0.724, 0.5], ["S", "4h", 0.228, 0.4605, 0.5], ["S", "8i", 0.1622, 0.1682, 0.2267]], "relaxed_in": "r²SCAN+rVV10", "starting_structure": "a calculated one from the Open Quantum Materials Database"}, "ground_state": {"method": "r²SCAN+rVV10", "program": "dft", "energy_above_hull_meV_per_atom": 45, "band_gap_eV": 0.0, "band_gap_with_spin_orbit_eV": 0.0, "magnetic_order": "ferromagnetic"}, "notes_on_the_results": {"notes": ["The valence and conduction bands overlap, by at least 0.56 eV.", "It isn't counted as a half-metal in HSE06: the minority spin has a gap of 0.16 eV, but the Fermi level lies at or beyond its upper edge."]}, "run_times": {"this_property": ["HSE06 single point with band energies (42 atoms, 4 k-points, bands at 2 k-points, spin-polarised): 4.6 min on 32 vCPUs (AMD EPYC).", "PBEsol+U single point (42 atoms, 4 k-points, spin-polarised): 58 s on 4 vCPUs (AMD EPYC).", "HSE06 single point (42 atoms, 4 k-points, spin-polarised): 2.9 min on 32 vCPUs (AMD EPYC).", "Together these used 4.1 vCPU-hours."]}}